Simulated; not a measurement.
{"material": "Pm-3n Nb₃Au(100) on P-31c Ti₆O(10-11)", "family": "joints between two conductors", "design": {"substrate": "Ti6O", "film": "Nb3Au", "fit": 1}, "method": "One abrupt interface between two stoichiometric slabs in vacuum, at 0 K, with the film strained to the substrate. Indices are on the axes of each space group's standard setting. Each crystal was relaxed beforehand in r²SCAN+rVV10 in VASP. The learned potential PET-MAD ranked its faces and endings, and with D3 chose the arrangement, and but for magnetic metals and some other magnets set the film's thinning and inner displacements and each slab's far face, which DFT holds as they are. r²SCAN+rVV10 in our DFT code (PAW, 480 eV, dipole correction) relaxed up to 6 Å on each side of the interface, and the same atoms of each slab alone, for up to three pairs of endings. The values are those of the pair with the highest work of separation less the cost of its two cuts, which is the potential's less what the bare slabs gain in DFT.", "check_against_measurements": {"summary": "The works were compared with published values for 30 pairs. The 6 pairs of solid elements, whose values rest on estimated surface energies, were 0.27 J/m² off (root mean square), but the 24 of a metal on a carbide, nitride or boride, mostly measured as liquid drops and then raised by 28% (the median by which the solid metals' calculated surface energies exceed their liquids' measured surface tensions), were 1.3 J/m² too high on average, and their differences hardly beat predicting none (1.15 against 1.26 J/m²). The work functions of 41 faces, nearly all of elements, were 0.31 eV off, and 0.11 eV too low on average. Works between other compounds, and the distance, are unchecked. About a fifth of the library was added after this comparison: most of its magnets, ordered alloys and semimetals, every crystal of over 24 atoms, and those with Pr, Nd or a noble gas.", "properties": {"work of separation": {"bar": "missed, with an error in a change of 1.18 J/m², against a bar of 0.45 and 1.44 for predicting no change", "least_change_taken_as_resolved": "1.45 J/m²"}, "contact potential": {"bar": "missed, with an error in a change of 0.41 eV, against a bar of 0.30 and 0.82 for predicting no change", "least_change_taken_as_resolved": "0.45 eV"}}}, "warnings": ["Nothing tests how far the two crystals would react in time, or whether this interface could be grown. Other faces, endings or oxygen contents can give very different values."], "caution": "Some of these results are doubtful; see the notes after them.", "substrate": {"formula": "Ti6O", "space_group": "P-31c", "lattice_lengths_A": [5.097, 5.097, 9.437], "face": "(10-11)", "cells_in_the_ending": 1, "outer_planes_before_relaxing": "Ti, Ti at 0.3 Å, Ti at 0.7 Å, Ti at 1.0 Å", "on_the_relaxed_bare_face": "each element's outermost atom lies at a depth of 0.0 Å for Ti and 1.9 Å for O", "bare_work_function_eV": 3.56}, "film": {"formula": "Nb3Au", "space_group": "Pm-3n", "lattice_lengths_A": [5.203, 5.203, 5.203], "face": "(100)", "cells_in_the_ending": 1, "outer_planes_before_relaxing": "Nb₂Au, Nb at 1.3 Å, Nb₂Au at 2.6 Å", "on_the_relaxed_bare_face": "each element's outermost atom lies at a depth of 0.0 Å for Au and 0.2 Å for Nb", "note": "The lattice lengths are the unstrained crystal's, and the bare levels the strained film's.", "bare_work_function_eV": 4.56}, "fit": "4 cells of Nb₃Au(100) on 2 of Ti₆O(10-11), with [010] along [1-210], in 106.2 Å² and 164 atoms; the film is strained by +0.1% and −2.0% in the plane and +0.9% along its normal", "values": {"work_of_separation_J_per_m2": 4.25, "shortest_distance_across_A": 2.45, "contact_potential_eV": 1.0}, "standard_errors": {"work_of_separation_J_per_m2": 0.05, "contact_potential_eV": 0.36, "shortest_distance_across_A": 0.18}, "definitions": {"work_of_separation_J_per_m2": "The energy to part the interface into two relaxed slabs, with the film still strained.", "shortest_distance_across_A": "The shortest distance between an atom of the substrate and one of the film.", "contact_potential_eV": "The film's work function less the substrate's, on the bare faces that join.", "standard_errors": "Rough allowances for tied endings, a field in a slab, charge in r²SCAN's bands or a semimetal's gap on the k-mesh. They aren't statistical, and leave out the method's own error."}, "search": ["the learned potential PET-MAD, with D3's dispersion, relaxed 48 placings of 6 pairs of endings, and has a work of separation of 4.52 J/m² for this one", "Ti₆O ends, before relaxing and in one cell of its face, in Ti, Ti at 0.3 Å, Ti at 0.7 Å, Ti at 1.0 Å", "Nb₃Au ends, before relaxing and in one cell of its face, in Nb₂Au, Nb at 1.3 Å, Nb₂Au at 2.6 Å"], "other_endings": ["in the same DFT with Nb₃Au ending in Nb, Nb₂Au at 1.3 Å, Nb at 2.6 Å, which ranks 0.08 J/m² behind: contact potential +0.28 eV and work of separation 4.23 J/m², with a bare work function of 3.84 eV for Nb₃Au and Nb–Ti nearest across (its joined cell's furthest atom, of Nb, moved 1.11 Å)", "in the same DFT with Ti₆O ending in Ti, Ti at 0.3 Å, Ti₂ at 0.8 Å, Ti₂O at 1.5 Å and Nb₃Au ending in Nb, Nb₂Au at 1.3 Å, Nb at 2.6 Å, which ranks 0.17 J/m² behind: contact potential +0.35 eV and work of separation 4.15 J/m², with a bare work function of 3.48 eV for Ti₆O, a bare work function of 3.84 eV for Nb₃Au and Nb–O nearest across (its joined cell's furthest atom, of Nb, moved 1.24 Å; less sure, for a rearranged joined cell)", "another pair of endings ties with the first, in this ranking or in the potential's alone, so its values could have come first"], "bonding": "shortest distance across 2.45 Å (Au–Ti, the film's atom first); contacts within 1.17 times their covalent radii and 0.7 Å of both atoms' shortest: Au–Ti 10.4 per nm² at 2.45–3.07 Å, Nb–Ti 28.2 per nm² at 2.48–3.37 Å", "structure": {"cell_A": [[5.097, 0.0, 0.0], [0.0, 20.837, 0.0], [0.0, 0.0, 38.4]], "symbols": "Ti Ti Ti O Ti Ti O Ti Ti Ti Ti Ti Ti Ti Ti Ti Ti O Ti Ti O Ti Ti Ti Ti Ti Ti Ti Ti Ti Ti O Ti Ti O Ti Ti Ti Ti Ti Ti Ti Ti Ti Ti O Ti Ti O Ti Ti Ti Ti Ti Ti Ti Ti Ti Ti O Ti Ti O Ti Ti Ti Ti Ti Ti Ti Ti Ti Ti O Ti Ti O Ti Ti Ti Ti Ti Ti Ti Nb Nb Nb Au Nb Nb Nb Au Nb Nb Nb Au Nb Nb Nb Au Nb Nb Nb Au Nb Nb Nb Au Nb Nb Nb Au Nb Nb Nb Au Nb Nb Nb Au Nb Nb Nb Au Nb Nb Nb Au Nb Nb Nb Au Nb Nb Nb Au Nb Nb Nb Au Nb Nb Nb Au Nb Nb Nb Au Nb Nb Nb Au Nb Nb Nb Au Nb Nb Nb Au Nb Nb Nb Au", "substrate_atoms": 84, "positions_from_the_learned_potential_A": [[4.13, 6.53, 7.11], [3.4, 9.22, 7.5], [1.64, 1.59, 7.75], [5.1, 8.14, 7.76], [0.97, 4.47, 8.08], [1.71, 7.16, 8.37], [2.58, 3.23, 8.38], [0.75, 9.9, 8.61], [4.26, 2.2, 8.96], [3.44, 4.95, 9.2], [4.28, 7.64, 9.67], [0.82, 0.11, 9.94], [1.71, 2.8, 10.27], [0.92, 5.65, 10.62], [1.71, 8.35, 10.96], [3.42, 0.76, 11.25], [4.25, 3.44, 11.62], [2.54, 10.07, 11.78], [3.42, 6.27, 11.93], [4.23, 8.94, 12.3], [5.1, 5.16, 12.43], [0.85, 1.38, 12.56], [1.68, 4.04, 12.95], [0.85, 6.9, 13.18], [1.72, 9.6, 13.6], [3.43, 2.05, 13.89], [4.3, 4.68, 14.36], [3.38, 7.51, 14.6], [4.29, 10.24, 15.0], [0.99, 2.62, 15.2], [1.72, 5.32, 15.53], [2.65, 1.49, 15.69], [0.8, 8.18, 15.77], [4.37, 0.38, 16.0], [2.42, 7.05, 16.4], [3.44, 3.07, 16.81], [3.95, 5.85, 17.13], [3.38, 8.7, 17.18], [1.67, 0.99, 17.43], [0.87, 3.93, 17.65], [1.23, 6.72, 18.06], [0.77, 9.71, 18.22], [1.58, 16.95, 7.11], [0.85, 19.64, 7.5], [4.19, 12.01, 7.75], [2.55, 18.56, 7.76], [3.52, 14.89, 8.08], [4.25, 17.58, 8.37], [0.03, 13.65, 8.38], [3.29, 20.31, 8.61], [1.71, 12.62, 8.96], [0.89, 15.37, 9.2], [1.74, 18.06, 9.67], [3.37, 10.53, 9.94], [4.26, 13.21, 10.27], [3.47, 16.06, 10.62], [4.26, 18.77, 10.96], [0.87, 11.18, 11.25], [1.71, 13.86, 11.62], [5.09, 20.48, 11.78], [0.88, 16.69, 11.93], [1.68, 19.36, 12.3], [2.55, 15.58, 12.43], [3.39, 11.8, 12.56], [4.23, 14.46, 12.95], [3.38, 17.31, 13.26], [4.26, 19.92, 13.6], [0.85, 12.45, 13.91], [1.74, 15.08, 14.31], [0.93, 17.98, 14.66], [1.82, 20.6, 14.89], [3.5, 13.02, 15.15], [4.32, 15.8, 15.55], [0.05, 12.01, 15.79], [3.47, 18.6, 16.15], [1.76, 11.02, 16.25], [0.05, 17.45, 16.53], [0.65, 13.78, 16.77], [1.79, 16.4, 16.89], [0.94, 19.14, 17.3], [4.19, 11.5, 17.64], [3.15, 14.1, 17.44], [4.48, 16.43, 18.26], [4.3, 0.28, 18.52], [4.83, 0.52, 31.29], [2.29, 1.8, 30.06], [2.29, 20.1, 30.06], [4.84, 3.13, 30.25], [4.84, 0.53, 28.87], [1.01, 3.14, 27.56], [3.57, 3.14, 27.57], [2.29, 0.53, 27.5], [4.84, 0.54, 26.23], [2.29, 1.84, 24.92], [2.29, 20.08, 24.92], [4.84, 3.14, 24.92], [4.82, 0.54, 23.62], [1.06, 3.18, 22.32], [3.61, 3.11, 22.33], [2.26, 0.52, 22.4], [4.8, 0.45, 21.05], [2.37, 1.9, 19.9], [2.07, 20.12, 19.84], [4.91, 2.88, 19.7], [4.83, 16.15, 31.29], [2.29, 17.43, 30.06], [2.29, 14.89, 30.06], [4.84, 18.76, 30.25], [4.84, 16.16, 28.87], [1.01, 18.76, 27.56], [3.57, 18.77, 27.57], [2.29, 16.16, 27.5], [4.84, 16.17, 26.23], [2.29, 17.46, 24.92], [2.29, 14.87, 24.92], [4.84, 18.77, 24.92], [4.74, 16.16, 23.57], [0.9, 18.75, 22.27], [3.47, 18.73, 22.4], [2.16, 16.15, 22.29], [4.67, 16.15, 20.97], [2.08, 17.51, 19.64], [1.9, 15.01, 19.58], [4.59, 18.73, 19.74], [4.83, 10.94, 31.29], [2.29, 12.22, 30.06], [2.29, 9.68, 30.06], [4.84, 13.55, 30.25], [4.84, 10.95, 28.87], [1.01, 13.55, 27.56], [3.57, 13.56, 27.57], [2.29, 10.95, 27.5], [4.84, 10.96, 26.23], [2.29, 12.25, 24.92], [2.29, 9.66, 24.92], [4.84, 13.56, 24.92], [4.84, 10.98, 23.53], [0.91, 13.53, 22.26], [3.47, 13.57, 22.26], [2.29, 10.99, 22.25], [4.87, 11.06, 20.77], [1.94, 12.26, 19.41], [2.74, 9.78, 19.77], [4.55, 13.67, 19.61], [4.83, 5.73, 31.29], [2.29, 7.01, 30.06], [2.29, 4.47, 30.06], [4.84, 8.34, 30.25], [4.84, 5.74, 28.87], [1.01, 8.35, 27.56], [3.57, 8.35, 27.57], [2.29, 5.74, 27.5], [4.84, 5.75, 26.23], [2.29, 7.04, 24.92], [2.29, 4.45, 24.92], [4.84, 8.35, 24.92], [4.94, 5.74, 23.56], [1.12, 8.37, 22.45], [3.66, 8.37, 22.41], [2.41, 5.71, 22.35], [5.04, 5.51, 20.81], [2.73, 7.08, 19.97], [2.63, 4.55, 19.6], [0.07, 8.17, 20.01]], "relaxed_positions_A": [[4.13, 6.53, 7.11], [3.4, 9.22, 7.5], [1.64, 1.59, 7.75], [5.1, 8.14, 7.76], [0.97, 4.47, 8.08], [1.71, 7.16, 8.37], [2.58, 3.23, 8.38], [0.75, 9.9, 8.61], [4.26, 2.2, 8.96], [3.44, 4.95, 9.2], [4.28, 7.64, 9.67], [0.82, 0.11, 9.94], [1.71, 2.8, 10.27], [0.92, 5.65, 10.62], [1.71, 8.35, 10.96], [3.42, 0.76, 11.25], [4.25, 3.44, 11.62], [2.54, 10.07, 11.78], [3.42, 6.27, 11.93], [4.23, 8.94, 12.3], [5.1, 5.16, 12.43], [0.85, 1.38, 12.56], [1.68, 4.04, 12.95], [0.83, 6.91, 13.17], [1.72, 9.59, 13.61], [3.45, 2.08, 13.89], [4.31, 4.66, 14.37], [3.36, 7.51, 14.57], [4.26, 10.23, 15.06], [1.0, 2.62, 15.22], [1.73, 5.26, 15.55], [2.66, 1.47, 15.66], [0.82, 8.17, 15.73], [4.38, 0.36, 15.95], [2.4, 7.02, 16.38], [3.49, 2.99, 16.86], [3.94, 5.83, 17.11], [3.3, 8.68, 17.2], [1.73, 0.95, 17.43], [0.88, 3.9, 17.71], [1.2, 6.7, 18.04], [0.65, 9.58, 18.14], [1.58, 16.95, 7.11], [0.85, 19.64, 7.5], [4.19, 12.01, 7.75], [2.55, 18.56, 7.76], [3.52, 14.89, 8.08], [4.25, 17.58, 8.37], [0.03, 13.65, 8.38], [3.29, 20.31, 8.61], [1.71, 12.62, 8.96], [0.89, 15.37, 9.2], [1.74, 18.06, 9.67], [3.37, 10.53, 9.94], [4.26, 13.21, 10.27], [3.47, 16.06, 10.62], [4.26, 18.77, 10.96], [0.87, 11.18, 11.25], [1.71, 13.86, 11.62], [5.09, 20.48, 11.78], [0.88, 16.69, 11.93], [1.68, 19.36, 12.3], [2.55, 15.58, 12.43], [3.39, 11.8, 12.56], [4.23, 14.46, 12.95], [3.36, 17.31, 13.26], [4.25, 19.9, 13.59], [0.86, 12.46, 13.94], [1.75, 15.07, 14.33], [0.92, 17.99, 14.67], [1.84, 20.58, 14.88], [3.49, 13.03, 15.17], [4.33, 15.8, 15.56], [0.05, 12.0, 15.8], [3.47, 18.64, 16.26], [1.75, 11.03, 16.34], [0.05, 17.45, 16.53], [0.61, 13.79, 16.82], [1.79, 16.39, 16.87], [0.93, 19.14, 17.33], [4.24, 11.54, 17.67], [3.13, 14.11, 17.47], [4.53, 16.4, 18.29], [4.43, 0.36, 18.55], [4.85, 0.47, 31.34], [2.32, 1.75, 30.1], [2.31, 20.05, 30.1], [4.87, 3.07, 30.3], [4.86, 0.47, 28.91], [1.04, 3.08, 27.61], [3.59, 3.08, 27.61], [2.32, 0.48, 27.54], [4.86, 0.49, 26.27], [2.31, 1.78, 24.97], [2.31, 20.03, 24.96], [4.86, 3.09, 24.97], [4.84, 0.49, 23.69], [1.08, 3.14, 22.34], [3.63, 3.05, 22.36], [2.26, 0.47, 22.43], [4.82, 0.4, 21.14], [2.38, 1.85, 19.91], [2.15, 20.06, 19.84], [4.94, 2.85, 19.77], [4.85, 16.09, 31.34], [2.32, 17.37, 30.1], [2.31, 14.84, 30.1], [4.87, 18.7, 30.3], [4.86, 16.1, 28.91], [1.04, 18.71, 27.61], [3.59, 18.71, 27.61], [2.32, 16.11, 27.54], [4.86, 16.11, 26.27], [2.31, 17.41, 24.97], [2.31, 14.82, 24.96], [4.86, 18.72, 24.97], [4.79, 16.11, 23.63], [0.93, 18.69, 22.28], [3.5, 18.69, 22.42], [2.21, 16.12, 22.35], [4.73, 16.14, 21.04], [2.13, 17.44, 19.64], [1.92, 14.93, 19.68], [4.63, 18.73, 19.74], [4.85, 10.88, 31.34], [2.32, 12.17, 30.1], [2.31, 9.63, 30.1], [4.87, 13.49, 30.3], [4.86, 10.89, 28.91], [1.04, 13.5, 27.61], [3.59, 13.5, 27.61], [2.32, 10.9, 27.54], [4.86, 10.9, 26.27], [2.31, 12.2, 24.97], [2.31, 9.61, 24.96], [4.86, 13.51, 24.97], [4.87, 10.91, 23.58], [0.93, 13.5, 22.27], [3.5, 13.53, 22.32], [2.31, 10.95, 22.28], [4.86, 11.03, 20.83], [1.94, 12.21, 19.43], [2.69, 9.77, 19.75], [4.54, 13.64, 19.64], [4.85, 5.68, 31.34], [2.32, 6.96, 30.1], [2.31, 4.42, 30.1], [4.87, 8.28, 30.3], [4.86, 5.68, 28.91], [1.04, 8.29, 27.61], [3.59, 8.29, 27.61], [2.32, 5.69, 27.54], [4.86, 5.69, 26.27], [2.31, 6.99, 24.97], [2.31, 4.4, 24.96], [4.86, 8.3, 24.97], [4.97, 5.71, 23.62], [1.14, 8.33, 22.5], [3.68, 8.33, 22.41], [2.45, 5.68, 22.35], [5.05, 5.5, 20.87], [2.72, 7.09, 19.96], [2.65, 4.51, 19.61], [0.07, 8.16, 20.05]], "largest_force_eV_per_A": 0.029}, "notes_on_the_results": {"warnings": ["The joined cell has rearranged, moving an atom of Ti in Ti₆O by 1.7 Å, and another search could end elsewhere."]}, "run_times": ["structure search with the learned potential PET-MAD and D3 (164 atoms): 419 s on 16 vCPUs (AMD EPYC).", "r²SCAN+rVV10 relaxation of a slab in our DFT code, 8 runs (80 to 164 atoms): 226 to 4,442 s each on 16 vCPUs (AMD EPYC, Intel Xeon).", "r²SCAN+rVV10 single point of a slab in our DFT code, 3 runs (164 atoms): 231 to 339 s each on 60 vCPUs (AMD EPYC).", "r²SCAN+rVV10 single point of a slab in our DFT code, 4 runs (80 to 84 atoms): 106 to 202 s each on 16 vCPUs (Intel Xeon)."]}